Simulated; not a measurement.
{"formula": "K2NaBiBr6", "space_group": "P2_1/c", "property": "band gap", "method": {"name": "HSE06, without phonons or spin–orbit coupling, but for the values that name the coupling", "program": "dft", "known_error": "In our tests on 56 compounds of Tl, Pb or Bi, HSE06 without spin–orbit coupling missed the measured gap by 0.5 eV on average, and was usually too wide."}, "notes": ["The change that spin–orbit coupling makes to the gap is from HSE06 made self-consistent with it.", "In our tests on 16 gaps under 4 eV, HSE06 with the coupling was 0.2 eV narrower than measured on average, and it can be 1 eV narrower in an ionic crystal.", "Coordinates of k are in the reciprocal axes of the conventional cell."], "structure": {"cell": {"a": 7.415, "b": 8.083, "c": 13.059, "beta": 123.66}, "sites": [["K", "4e", 0.2111, 0.094, 0.7483], ["Na", "2a", 0, 0, 0], ["Bi", "2d", 0.5, 0, 0.5], ["Br", "4e", 0.1252, 0.185, 0.4431], ["Br", "4e", 0.267, 0.6943, 0.4428], ["Br", "4e", 0.3714, 0.0309, 0.2504]], "relaxed_in": "r²SCAN+rVV10", "starting_structure": "a calculated one from the Alexandria database"}, "values": {"band_gap_eV": 4.23, "gap_type": "indirect", "valence_top_at": "zone-boundary point k = (0, 0.5, 0.5)", "conduction_bottom_at": "zone-boundary point k = (0.5, 0, 0)", "least_direct_gap_eV": 4.32, "least_direct_gap_at": "zone-boundary point k = (0.5, 0, 0)", "band_gap_with_spin_orbit_eV": 3.28, "gap_type_with_spin_orbit": "indirect, but nearly direct", "least_direct_gap_with_spin_orbit_eV": 3.3}, "ground_state": {"method": "r²SCAN+rVV10", "program": "dft", "energy_above_hull_meV_per_atom": 12, "band_gap_eV": 3.77, "band_gap_with_spin_orbit_eV": 2.84, "magnetic_order": "none"}, "notes_on_the_results": {"notes": ["The remaining notes are on the crystal's structure and ground state.", "An estimate puts this formula's other structure higher. It rests on a stored DFT result in the DFT code's r²SCAN, shifted by a fit to the scale of the DFT code's r²SCAN+rVV10. Only the shift depends on a structure that a learned potential relaxed."]}, "run_times": {"this_property": ["HSE06 single point with band energies, 2 runs (20 atoms, 8 k-points): 33 s (bands at 2 k-points) and 52 s (bands at 6 k-points) on 16 vCPUs (Intel Xeon).", "HSE06+SOC single point with band energies (20 atoms, 8 k-points, bands at 2 k-points): 4.4 min on 32 vCPUs (Intel Xeon).", "Together these used 2.7 vCPU-hours."]}}